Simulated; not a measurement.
{"formula": "Mn2Ti2O7", "space_group": "C2/m", "property": "band gap", "method": {"name": "HSE06, without phonons or spin–orbit coupling", "program": "dft", "known_error": "In our tests on 44 magnetic insulators of 3d metals, HSE06 missed the measured gap, mostly an edge of absorption, by 0.7 eV on average, and was usually too wide."}, "notes": ["The least direct gap is taken within one spin.", "HSE06 can hold up moments and open a false gap in a compound that is really a metal, as many with one d electron or a mixed valence are.", "Coordinates of k are in the reciprocal axes of the conventional cell.", "The remaining notes are on the crystal's structure and ground state.", "r²SCAN+U can choose the wrong magnetic order, or give one to a crystal that really has none."], "caution": "The crystal's structure or ground state is in some doubt; see the notes after the results.", "structure": {"cell": {"a": 6.147, "b": 8.733, "c": 5.098, "beta": 95.74}, "sites": [["Mn", "4g", 0, 0.3115, 0], ["Ti", "4i", 0.2676, 0, 0.397], ["O", "2c", 0, 0, 0.5], ["O", "4i", 0.4224, 0, 0.7372], ["O", "8j", 0.2489, 0.1806, 0.2027]], "relaxed_in": "r²SCAN+U (U = 1.7 eV on Mn and 1.4 eV on Ti)", "starting_structure": "a calculated one from the Alexandria database"}, "values": {"band_gap_eV": 1.6, "gap_type": "indirect", "valence_top_at": "Γ", "conduction_bottom_at": "zone-boundary point k = (0, 1, 0)", "least_direct_gap_eV": 2.09, "least_direct_gap_at": "zone-boundary point k = (0, 0, 0.5)", "sizes_of_the_largest_moments_within_atomic_spheres_μB": {"Mn": 3.42}}, "ground_state": {"method": "r²SCAN+U", "program": "dft", "energy_above_hull_meV_per_atom": 123, "band_gap_eV": 0.27, "magnetic_order": "ferromagnetic", "kind_of_order_is_decided_in_this_method": false}, "notes_on_the_results": {"notes": ["Both edges belong to the majority spin.", "The remaining notes are on the crystal's structure and ground state.", "The magnetic order is undecided, since the lowest states are too close to rank with confidence.", "The gap depends on the order: in r²SCAN+U and on the same k-points, another state, with opposed spins and no net moment, has a gap that is 0.16 eV wider."]}, "run_times": {"this_property": ["HSE06 single point with band energies, 2 runs (11 atoms, 60 k-points, spin-polarised): 24 s (bands at 5 k-points) and 26 s (bands at 3 k-points) on 16 vCPUs (AMD EPYC)."]}}